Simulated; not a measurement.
{"formula": "Zn2TeSe", "space_group": "I-42d", "property": "self-trapping of a carrier as a small polaron", "of": {"carrier": "electron"}, "method": {"name": "r²SCAN+rVV10 supercell at one k-point, searched from several distortions in PBEsol, with the carrier's self-interaction avoided by taking its energy from an orbital of the distorted, neutral cell and its forces from a run with a twentieth of it", "program": "VASP 6.6.1, with our DFT code for the permittivities", "known_error": "In 34 cases in oxides and halides, of which only three were free holes, it agreed with measurement on whether a carrier traps itself."}, "notes": ["A starting distortion around a single atom was calculated for Zn, and for no other element.", "The values leave out spin–orbit coupling.", "The remaining notes are on the crystal's structure and ground state.", "The gap in r²SCAN+rVV10 is typically 20 to 30% too narrow, by our tests.", "With spin–orbit coupling a gap in r²SCAN+rVV10 is usually too narrow, so it needn't be nearer the real one than the gap without."], "structure": {"cell": {"a": 5.861, "c": 11.712}, "sites": [["Zn", "8d", 0.274, 0.25, 0.125], ["Te", "4a", 0, 0, 0], ["Se", "4b", 0, 0, 0.5]], "relaxed_in": "r²SCAN+rVV10", "starting_structure": "a calculated one from the Alexandria database"}, "values": {"trapping_energy_eV": 0.0}, "ground_state": {"method": "r²SCAN+rVV10", "program": "our DFT code", "energy_above_hull_meV_per_atom": 14, "magnetic_order": "none"}, "notes_on_the_results": {"notes": ["The supercell has 48 atoms, and its images lie 11.0 Å apart. In that cell, at one mean-value k-point, away from Γ, VASP relaxed two starting distortions with PBEsol, in which none bound the electron, and then the likeliest of them with r²SCAN+rVV10. In r²SCAN+rVV10, at that k-point, the undistorted cell's lowest empty orbital is 49% on Zn, 26% on Te and 25% on Se, counting only what lies within spheres about the atoms, which would miss much of it if it is s-like.", "No self-trapped electron was found. From the likeliest starting structure it spread too far to count as localised in both functionals, even when the forces that it exerts on the atoms were artificially increased. So the trapping energy is given as 0. A large polaron, wider than the cell, isn't ruled out.", "The remaining notes are on the crystal's structure and ground state.", "An estimate puts this formula's other structure higher. It rests on a stored DFT result in our DFT code's r²SCAN, shifted by a fit to the scale of our DFT code's r²SCAN+rVV10. Only the shift depends on a structure that a learned potential relaxed."]}, "run_times": {"this_property": ["Our DFT code, r²SCAN single point, 2 runs (8 atoms): 8 s (75 k-points) and 12 s (200 k-points) on 4 vCPUs (AMD EPYC).", "Our DFT code, r²SCAN single point with band energies, 2 runs (8 atoms, 75 k-points): 9 s (bands at 13 k-points) and 35 s (bands at 49 k-points) on 4 vCPUs.", "Our DFT code, r²SCAN DFPT Γ-point phonons, permittivity and Born charges with their ground state (8 atoms, 75 k-points, 7×7×7 k-mesh for the density and further k-points of its own for the field's response): 44 s on 16 vCPUs (AMD EPYC).", "pydefect, finite-size charge corrections: 2 s on 4 vCPUs (AMD EPYC)."]}}